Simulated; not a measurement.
{"formula": "ZrCoZnAl", "space_group": "F-43m", "property": "magnetic ground state among collinear orders", "method": {"name": "r²SCAN", "program": "dft", "known_error": "On metals of V to Ni other than oxides and halides in our tests, it told rightly whether a magnet has a net moment or is an antiferromagnet in 82 of 96, made strong magnets' net moments 14% too large on average, and gave moments to 13 of 22 that have no magnetic order. Its competing phases and elements may have used any of our builds. Put on one zero, their energies agreed within 0.13 meV per atom in nine of ten, but about one magnetic run in fifty ended in another state."}, "notes": ["The moments are spins alone, and a site's is that within a sphere whose radius is about 0.4 of its atom's shortest bond.", "r²SCAN puts the magnetic metals Cr, Fe and Co too low in energy beside many of their compounds, so one that has been made can seem unstable, most of all where that element is among its competing phases.", "Plain r²SCAN's moments in the antiferromagnetic metals that we tested were about right where the measured ones are large, but 1 to 2 μB too high where those are about 2 μB or less. Plain r²SCAN also gives moments, small or large, to many metals that have no magnetic order."], "caution": "Some of these results are doubtful; see the notes after them.", "values": {"magnetic_order": "antiferromagnetic", "kind_of_order_is_decided_in_this_method": true, "net_moment_μB_per_formula_unit": 0.0, "site_moments_μB": {"Zr": [0.03, -0.03], "Co": [1.19, -1.19]}, "list_of_orders": [{"order": "the ground state's order (spins opposed in half of the Co–Co pairs at 4.39 Å and all at 6.20 Å)", "energy_meV_per_magnetic_atom": -64}, {"order": "spins opposed in 2/3 of the Co–Co pairs at 4.39 Å and 1/3 at 6.20 Å", "energy_meV_per_magnetic_atom": -15.6}, {"order": "spins opposed in 2/3 of the Co–Co pairs at 4.39 Å and none at 6.20 Å", "energy_meV_per_magnetic_atom": -2.8}, {"order": "parallel spins", "energy_meV_per_magnetic_atom": 0}]}, "structure": {"cell": {"a": 6.209}, "sites": [["Zr", "4a", 0, 0, 0], ["Co", "4c", 0.25, 0.25, 0.25], ["Zn", "4d", 0.75, 0.75, 0.75], ["Al", "4b", 0.5, 0.5, 0.5]], "relaxed_in": "r²SCAN", "starting_structure": "a calculated one from the Open Quantum Materials Database"}, "ground_state": {"method": "r²SCAN", "program": "dft", "energy_above_hull_meV_per_atom": 109}, "notes_on_the_results": {"notes": ["By their coarse meshes of k-points, the list's energies can be several meV off.", "Spins are opposed in half of the Co–Co pairs at 4.39 Å and in all at 6.21 Å. The spins form alternating (111) layers, 3.6 Å apart.", "This is the lowest state found from five collinear starts. The list's distances and energies, per Co, are from rougher runs with fewer k-points, on the structure relaxed from parallel spins. With the two compared states relaxed and with the full k-points, this state lies 67 meV per Co below parallel spins. The list leaves out the state without moments, which lies at +24.", "In its magnetic order, a distortion strains the crystal by up to 0.3% and shifts atoms by up to 0.01 Å, which is averaged out in the structure that is given."]}}